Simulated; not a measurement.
{"formula": "Ag2SeF6", "space_group": "C2/m", "property": "lattice thermal conductivity", "of": {"temperature_K": 300}, "method": {"name": "harmonic phonons by finite displacements in r²SCAN", "program": "Our DFT code for the forces and phonopy 4.13 for the interpolation, with our own scripts for the force constants and sums", "known_error": "In our tests of r²SCAN, 11 of 136 crystals with a measured structure had an imaginary mode, and in 7 crystals whose lowest mode was at 20i to 73i cm⁻¹, VASP's lay within 9 cm⁻¹ of it."}, "notes": ["Wavevectors q are in the reciprocal axes of the conventional cell.", "The remaining notes are on the crystal's structure and ground state.", "r²SCAN puts Cu's and Ag's filled d levels too high, so such a compound's gap is typically 1 to 2 eV too narrow, and can close."], "caution": "Some of these results are doubtful; see the notes after them.", "values": {"conductivity_W_per_m_K": null}, "structure": {"cell": {"a": 6.747, "b": 7.323, "c": 5.803, "beta": 113.77}, "sites": [["Ag", "4i", 0.3525, 0, 0.6293], ["Se", "2a", 0, 0, 0], ["F", "4i", 0.2938, 0, 0.0199], ["F", "8j", 0.0867, 0.1786, 0.2724]], "relaxed_in": "r²SCAN", "starting_structure": "a calculated one from the Alexandria database"}, "ground_state": {"method": "r²SCAN", "program": "our DFT code", "energy_above_hull_meV_per_atom": 56, "magnetic_order": "none"}, "notes_on_the_results": {"notes": ["No conductivity was calculated, since the Boltzmann equation needs every phonon to be real.", "There are imaginary modes at 9 of the 9 wavevectors that were calculated. The lowest calculated mode is 175i cm⁻¹ at q = (1, 0, 1/2). It has 98% of its kinetic energy on F. F moves furthest. So the crystal would distort at 0 K, unless zero-point motion prevents it. Heat can make such a structure stable, which harmonic phonons can't show."]}, "run_times": {"this_property": ["Our DFT code, r²SCAN single point, 76 runs: from 13 s (9 atoms, 128 k-points) to 43 s (18 atoms, 64 k-points) on 4 vCPUs (AMD EPYC), summing to 39 min.", "Our DFT code, r²SCAN single point, 30 runs (36 atoms, 32 k-points): 19 to 44 s each on 16 vCPUs, summing to 13 min.", "Our DFT code, r²SCAN DFPT permittivity and Born charges with their ground state (9 atoms, 100 k-points, further k-points of its own for the field's response): 12 s on 16 vCPUs (AMD EPYC).", "phonopy, phonon spectrum and thermal properties from given force constants (9 atoms): 3 s on 4 vCPUs (AMD EPYC).", "phonopy, phonon density of states from given force constants (9 atoms): 2 s on 4 vCPUs (AMD EPYC).", "Together these used 6.2 vCPU-hours."]}}